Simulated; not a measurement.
{"formula": "SrSnN2", "space_group": "I-42d", "property": "electric field gradients and quadrupole couplings", "method": {"name": "r²SCAN", "program": "dft", "known_error": "In our tests on 74 crystals, 83 quadrupole couplings of various elements lay typically 10% from the measured ones, and within 25% four times in five, though small ones can be far off."}, "notes": ["The gradients are for atoms at rest. Vzz is the tensor's principal value of largest size. A coupling is the size of eQVzz/h, for the isotope's tabulated quadrupole moment Q (Stone, IAEA, INDC(NDS)-0833, 2021).", "Spin–orbit coupling is left out, which can move the gradients at and beside Sn. In our tests it moved some heavy elements' by next to nothing, and Bi's in Bi₂Se₃ by over half.", "The remaining notes are on the crystal's structure and ground state.", "The gap in r²SCAN is typically 20 to 30% too narrow, by our tests."], "values": {"sites": {"Sr": {"Vzz_1e21_V_per_m2": 10.6, "asymmetry": 0.0, "isotope": "87Sr", "quadrupole_coupling_size_MHz": 78.1, "highest_NQR_line_MHz": 13.0}, "Sn": {"Vzz_1e21_V_per_m2": 8.43, "asymmetry": 0.0}, "N": {"Vzz_1e21_V_per_m2": 3.92, "asymmetry": 0.59, "Vzz_axis": "at 32° to its shortest bond (to Sn)", "isotope": "14N", "quadrupole_coupling_size_MHz": 1.94, "highest_NQR_line_MHz": 1.74}}}, "structure": {"cell": {"a": 5.926, "c": 7.742}, "sites": [["Sr", "4a", 0, 0, 0], ["Sn", "4b", 0, 0, 0.5], ["N", "8d", 0.3167, 0.25, 0.125]], "relaxed_in": "r²SCAN", "starting_structure": "a calculated one from the Alexandria database"}, "ground_state": {"method": "r²SCAN", "program": "dft", "energy_above_hull_meV_per_atom": 0, "magnetic_order": "none"}, "notes_on_the_results": {"notes": ["By Löwdin's projections, N's p orbital along the axis of Vzz holds 1.31 electrons, and the two across it 1.51 each on average. These counts move charge from anions to cations, so they compare only between sites with like neighbours, and to about 0.03 electron. In our tests such counts followed large changes of a gradient, but not always those of about 10%."]}, "run_times": {"this_property": ["r²SCAN single point with electric field gradients (8 atoms, 7×7×7 k-mesh): 9 s on 4 vCPUs (AMD EPYC).", "r²SCAN single point (8 atoms, 7×7×7 k-mesh): 11 s on 4 vCPUs (AMD EPYC).", "Together these used 80 vCPU-seconds."]}}